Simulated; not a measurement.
{"formula": "SiC", "space_group": "R3m", "property": "point defect", "of": {"defect": "N on C's site", "site": ["C", "3a", 0, 0, 0.131]}, "method": {"name": "r²SCAN supercell at one k-point, searched from several starting structures in PBEsol, corrected for its size, and set against HSE06's band edges", "program": "VASP 6.6.1, with our DFT code for the band edges and the permittivity, and pydefect 0.10.1 for the correction", "known_error": "Twenty donors' levels were 0.15 eV from measured ones on average, but the seven deeper than 0.1 eV were 0.4 off and the worst 1.4; formation energies were 0.5 eV off for Schottky and Frenkel pairs, nearly all in halides, and a like calculation of neutral oxygen vacancies was 0.8 eV off."}, "notes": ["The remaining notes are on the crystal's structure and ground state.", "The gap in r²SCAN is typically 20 to 30% too narrow, by our tests."], "caution": "Some of these results are doubtful; see the notes after them.", "values": {"host_band_gap_eV": 2.74, "stable_charges": [1, 0], "transition_levels": [{"charges": "+1/0", "above_valence_band_eV": 2.67, "below_conduction_band_eV": 0.07, "kind": "shallow donor"}], "formation_energy_with_fermi_level_at_valence_band_top_eV": {"+1": -1.29, "0": 1.38}, "formation_energy_with_fermi_level_in_mid_gap_eV": 0.08, "growth_for_these_energies": {"favours_the_defect": "most", "chemical_potentials_from_elements_at_0_K_eV": {"N": -2.25, "C": -0.6}, "in_equilibrium_with": ["elemental Si", "solid Si₃N₄ from the Materials Project"]}}, "measured": ["Measured on SiC (21R, R3m): defect level below the conduction band 0.04 eV (single crystal, for N, donor, thermal ionization energy at nitrogen concentration about 3e18 cm-3)."], "structure": {"cell": {"a": 3.079, "c": 52.864}, "sites": [["Si", "3a", 0, 0, 0], ["Si", "3a", 0, 0, 0.0953], ["Si", "3a", 0, 0, 0.2381], ["Si", "3a", 0, 0, 0.381], ["Si", "3a", 0, 0, 0.5238], ["Si", "3a", 0, 0, 0.6191], ["Si", "3a", 0, 0, 0.8095], ["C", "3a", 0, 0, 0.0357], ["C", "3a", 0, 0, 0.131], ["C", "3a", 0, 0, 0.2739], ["C", "3a", 0, 0, 0.4168], ["C", "3a", 0, 0, 0.5595], ["C", "3a", 0, 0, 0.6548], ["C", "3a", 0, 0, 0.8453]], "relaxed_in": "r²SCAN", "starting_structure": "a calculated one from the Materials Project"}, "ground_state": {"method": "r²SCAN", "program": "our DFT code", "energy_above_hull_meV_per_atom": 0, "magnetic_order": "none"}, "notes_on_the_results": {"notes": ["Charges from +1 to −1 were calculated, in a supercell of 126 atoms whose images lie 9.2 Å apart. There, at one mean-value k-point, away from Γ, VASP relaxed twelve defect structures with PBEsol, and then, with r²SCAN, the best at each charge that the defect held. A relaxation stops, often at its first step in the second functional, once it is predicted to gain under 4 meV more in the first or 8 meV in the second, and that gain is counted. One that runs out of steps may have up to 50 meV left. The size correction (after Kumagai and Oba) uses a static permittivity of 9.8 to 10.2 by axis. Of three sites it is on the one that is lowest at a charge of +1, by 0.01 and 0.07 eV in PBEsol. Its other charges were started only there, and on another site its levels may differ. Of the seven sites that C has, only three were calculated.", "Aligned by the mean electrostatic potential, HSE06's valence-band top lies 0.49 eV below r²SCAN's, and its conduction-band bottom 0.02 eV above r²SCAN's, whose gap is 2.22 eV with the supercell's settings. Unless it is said below, a deep level stays put while those edges move, so its depth changes by that edge's shift.", "The level (+1/0) is shallow: no deeper state of its electron was found by a search that began in PBEsol, and a hydrogen-like model with a calculated band mass of 0.5 free-electron masses binds it by roughly 0.069 eV.", "At a charge of +1, it has 4 Si at 1.91 Å, where C had 4 Si at 1.89 Å.", "At a charge of −1 the extra electrons spread widely from each of the search's usual starting structures that settled in PBEsol, whose conduction band lies too low. So four distorted starting structures were relaxed again at a k-point where that band lies 0.43 eV higher. The lowest structure that kept those electrons localised gave no such state back at the usual k-point, with its atoms held. A DX centre isn't ruled out.", "With the Fermi level at the valence-band top, the formation energy is 4.55 eV at a charge of −1. By these runs that charge is never stable, and in a larger cell the defect may not keep it.", "N₂ is taken as no richer than at 1000 K and 1 bar, and all else is at 0 K. With the Fermi level less than 1.29 eV above the valence-band top its energy is below zero, so it would form until it had pushed the Fermi level back.", "Only the nearest neighbours are listed, so longer bonds may be left out. HSE06 often makes so wide a gap too narrow, by a few tenths of an eV or, in the widest, by over 2 eV, so levels may lie further from one edge or both than is given, and one just inside the true gap may be missed. The edges' error also passes into the formation energies of charged states, and of those with a shallow or localised carrier."]}, "run_times": {"this_property": ["Our DFT code, r²SCAN single point (14 atoms, 64 k-points): 6 s on 4 vCPUs (AMD EPYC).", "Our DFT code, HSE06 single point with band energies (14 atoms, 64 k-points, bands at 1 k-point): 23 s on 16 vCPUs (AMD EPYC).", "Our DFT code, r²SCAN single point with band energies (14 atoms, 169 k-points, bands at 4 k-points): 10 s on 4 vCPUs (AMD EPYC).", "Our DFT code, r²SCAN DFPT Γ-point phonons, permittivity and Born charges with their ground state (14 atoms, 64 k-points, further k-points of its own for the field's response): 23 s on 16 vCPUs (AMD EPYC).", "pydefect, finite-size charge corrections, 13 runs: 2 to 4 s each on 4 vCPUs (AMD EPYC), summing to 36 s.", "Its runs, timed or not, include those on the perfect crystal, and any on an element, but not those behind its hull of competing phases."]}}